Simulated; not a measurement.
{"formula": "Sc2Mg2Cu3", "space_group": "R-3m", "property": "electric field gradients and quadrupole couplings", "method": {"name": "r²SCAN", "program": "dft", "known_error": "In our tests on 74 crystals, 83 quadrupole couplings of various elements lay typically 10% from the measured ones, and within 25% four times in five, though small ones can be far off."}, "notes": ["The gradients are for atoms at rest. Vzz is the tensor's principal value of largest size. A coupling is the size of eQVzz/h, for the isotope's tabulated quadrupole moment Q (Stone, IAEA, INDC(NDS)-0833, 2021). A site's number counts its element's sites in the structure's order."], "caution": "Some of these results are doubtful; see the notes after them.", "values": {"sites": {"Sc": {"Vzz_1e21_V_per_m2": 3.02, "asymmetry": 0.0, "isotope": "45Sc", "quadrupole_coupling_size_MHz": 16.1, "highest_NQR_line_MHz": 3.44}, "Mg": {"Vzz_1e21_V_per_m2": -0.96, "asymmetry": 0.0, "isotope": "25Mg", "quadrupole_coupling_size_MHz": 4.6, "highest_NQR_line_MHz": 1.38}, "Cu1": {"Vzz_1e21_V_per_m2": 1.03, "asymmetry": 0.0, "Vzz_axis": "along c (towards a neighbouring Mg)", "isotope": "63Cu", "quadrupole_coupling_size_MHz": 5.48, "highest_NQR_line_MHz": 2.74}, "Cu2": {"Vzz_1e21_V_per_m2": 1.57, "asymmetry": 0.0, "Vzz_axis": "along c (along its bonds to Mg and Sc)", "isotope": "63Cu", "quadrupole_coupling_size_MHz": 8.36, "highest_NQR_line_MHz": 4.18}}}, "structure": {"cell": {"a": 4.581, "c": 20.458}, "sites": [["Sc", "6c", 0, 0, 0.387], ["Mg", "6c", 0, 0, 0.1317], ["Cu", "3a", 0, 0, 0], ["Cu", "6c", 0, 0, 0.2587]], "relaxed_in": "r²SCAN", "starting_structure": "a calculated one from the Alexandria database"}, "ground_state": {"method": "r²SCAN", "program": "dft", "energy_above_hull_meV_per_atom": 65, "magnetic_order": "none"}, "notes_on_the_results": {"notes": ["By Löwdin's projections, Cu1's d orbitals hold 9.73 electrons, and dxy + dx²−y² − (dxz + dyz)/2 − dz² is −0.01, with z along the axis of Vzz; Cu2's d orbitals hold 9.73 electrons, and dxy + dx²−y² − (dxz + dyz)/2 − dz² is 0.00, with z along the axis of Vzz. These counts move charge from anions to cations, so they compare only between sites with like neighbours, and to about 0.03 electron. A positive imbalance makes Vzz more positive, but uneven p orbitals, which aren't counted, often outweigh it.", "At Sc and Mg, a coarser mesh of k-points may change the gradient by up to a quarter, or by 0.04 × 10²¹ V/m² where it is small."]}, "run_times": {"this_property": ["r²SCAN single point with electric field gradients (7 atoms, 4,000 k-points): 16 s on 16 vCPUs (AMD EPYC).", "r²SCAN single point with electric field gradients (7 atoms, 1,568 k-points): 15 s on 4 vCPUs (AMD EPYC).", "r²SCAN single point (7 atoms, 864 k-points): 20 s on 4 vCPUs (AMD EPYC).", "Together these used 6.6 vCPU-minutes."]}}